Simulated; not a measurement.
{"formula": "CdZnTe2", "space_group": "P3m1", "property": "point defect", "of": {"defect": "In on Cd's site"}, "method": {"name": "r²SCAN+rVV10 supercell at one k-point, searched from several starting structures in PBEsol, corrected for its size, and set against HSE06's band edges", "program": "VASP 6.6.1, with our DFT code for the band edges and the permittivity, and pydefect 0.10.1 for the correction"}, "notes": ["Charges from +1 to −1 were calculated, in a supercell of 48 atoms whose images lie 11.5 Å apart. There, at one mean-value k-point, away from Γ, VASP relaxed twelve defect structures with PBEsol, and then, with r²SCAN+rVV10, the best at each charge that the defect held. A relaxation stops, often at its first step in the second functional, once it is predicted to gain under 4 meV more in the first or 8 meV in the second, and that gain is counted. One that runs out of steps may have up to 50 meV left. The size correction (after Kumagai and Oba) uses a static permittivity of 10.1 to 10.5 by axis.", "The remaining notes are on the crystal's structure and ground state.", "The gap in r²SCAN+rVV10 is typically 20 to 30% too narrow, by our tests.", "With spin–orbit coupling a gap in r²SCAN+rVV10 is usually too narrow, so it needn't be nearer the real one than the gap without."], "caution": "Some of these results are doubtful; see the notes after them.", "values": {"host_band_gap_eV": 1.69, "stable_charges": [1, -1], "transition_levels": [{"charges": "+1/-1", "above_valence_band_eV": 1.55, "below_conduction_band_eV": 0.14}], "formation_energy_with_fermi_level_at_valence_band_top_eV": {"+1": -0.69, "-1": 2.4}, "formation_energy_with_fermi_level_in_mid_gap_eV": 0.16, "growth_for_these_energies": {"favours_the_defect": "most", "chemical_potentials_from_elements_at_0_K_eV": {"In": -0.01, "Cd": -0.16}, "in_equilibrium_with": ["the phases into which the crystal would decompose, in its place", "solid CdTe from the Materials Project", "solid InTe (structure by analogy)"]}}, "structure": {"cell": {"a": 4.434, "c": 7.355}, "sites": [["Cd", "1a", 0, 0, 0], ["Zn", "1b", "1/3", "2/3", 0.4924], ["Te", "1a", 0, 0, 0.3819], ["Te", "1b", "1/3", "2/3", 0.8508]], "relaxed_in": "r²SCAN+rVV10", "starting_structure": "a calculated one from the Alexandria database"}, "ground_state": {"method": "r²SCAN+rVV10", "program": "our DFT code", "energy_above_hull_meV_per_atom": 25, "magnetic_order": "none"}, "notes_on_the_results": {"notes": ["Aligned by the mean electrostatic potential, HSE06's valence-band top lies 0.23 eV below r²SCAN+rVV10's, and its conduction-band bottom 0.22 eV above r²SCAN+rVV10's, whose gap is 1.24 eV with the supercell's settings. These values leave out spin–orbit coupling, which narrows the ground state's gap by 0.27 eV. Unless it is said below, a deep level stays put while those edges move, so its depth changes by that edge's shift.", "The level (+1/−1) takes more than one electron at once (negative U), and there the charge 0 lies 0.12 eV higher by a hydrogen-like estimate.", "At a charge of +1, it has 4 Te at 2.76 to 2.82 Å, where Cd had 4 Te at 2.79 Å. At a charge of −1, it has 5 Te at 2.96 to 3.60 Å and 2 Cd at 3.15 to 3.19 Å, where Cd had 4 Te at 2.79 Å (of which 1 Te is now 4.35 Å away), and lies 2.1 Å off the site.", "These energies put the crystal 25 meV per atom above its competing phases of other formulas, which is within the functional's error, so it is taken as level with them, which narrows the chemical potentials' range or fixes them.", "With the Fermi level less than 0.69 eV above the valence-band top its energy is below zero, so it would form until it had pushed the Fermi level back.", "At a charge of −1 it has moved so far that it is really an interstitial beside a vacancy. Only the nearest neighbours are listed, so longer bonds may be left out.", "The remaining notes are on the crystal's structure and ground state.", "Another structure of this formula, one from the Materials Project in space group I-42d, lies 22 meV per atom below the crystal."], "on_the_method": {"known_error": "Twenty donors' levels were 0.15 eV from measured ones on average, but the seven deeper than 0.1 eV were 0.4 off and the worst 1.4; formation energies were 0.5 eV off for Schottky and Frenkel pairs, nearly all in halides, and a like calculation of neutral oxygen vacancies was 0.8 eV off."}}, "run_times": {"this_property": ["Our DFT code, r²SCAN single point, 2 runs (4 atoms): 3 s (75 k-points) and 6 s (375 k-points) on 4 vCPUs (AMD EPYC).", "Our DFT code, r²SCAN single point with band energies, 2 runs (4 atoms, 75 k-points): 4 s (bands at 7 k-points) and 7 s (bands at 68 k-points) on 4 vCPUs (AMD EPYC).", "Our DFT code, HSE06 single point (4 atoms, 144 k-points): 20 s on 16 vCPUs (AMD EPYC).", "Our DFT code, r²SCAN single point with band energies (4 atoms, 196 k-points, bands at 4 k-points): 6 s on 4 vCPUs (AMD EPYC).", "Our DFT code, r²SCAN DFPT Γ-point phonons, permittivity and Born charges with their ground state (4 atoms, 240 k-points, 756-point k-mesh for the density and further k-points of its own for the field's response): 38 s on 16 vCPUs (AMD EPYC).", "pydefect, finite-size charge corrections, 15 runs: 2 to 3 s each on 4 vCPUs (AMD EPYC), summing to 33 s.", "Its runs, timed or not, include those on the perfect crystal, and any on an element, but not those behind its hull of competing phases."]}}